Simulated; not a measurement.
{"formula": "Cu2GeTeS2", "space_group": "Imm2", "property": "surface energy and band edges", "of": {"face": "(1 1 0)", "terminations": ["Te, with Cu at 0.69 Å beneath it as cut", "Cu, with S at 0.54 Å beneath it as cut"]}, "method": {"name": "r²SCAN on a slab", "program": "dft"}, "notes": ["The cut breaks 5.9 Cu–S (2.30 Å), 3.0 Cu–Te (2.61 Å) and 3.0 Ge–Te (2.62 Å) bonds per nm², for the two new faces together.", "The slab's two sides differ, so its energy and stress are their means, and any pair of numbers is in the order of the terminations.", "The slab is bare and stoichiometric. A learned potential (PET-OMat) chose its cut.", "The values leave out spin–orbit coupling.", "The remaining notes are on the crystal's structure and ground state.", "r²SCAN puts Cu's and Ag's filled d levels too high, so such a compound's gap is typically 0.6 to 1.1 eV too narrow, and can close."], "caution": "Some of these results are doubtful; see the notes after them.", "structure": {"cell": {"a": 3.933, "b": 11.466, "c": 5.55}, "sites": [["Cu", "4d", 0, 0.3153, 0], ["Ge", "2a", 0, 0, 0.0869], ["Te", "2b", 0, 0.5, 0.2739], ["S", "4d", 0, 0.1706, 0.2858]], "relaxed_in": "r²SCAN", "starting_structure": "a calculated one, made by putting other elements into a structure from the Materials Project or the Crystallography Open Database and relaxing it with the learned potential PET-OMat", "slab": {"atoms": 36, "thickness_A": 22.3, "surface_cell": {"a": 5.55, "b": 6.67, "gamma": 114.6}}}, "values": {"mean_surface_energy_J_per_m2": null, "ionisation_energy_eV": null, "electron_affinity_eV": null}, "ground_state": {"method": "r²SCAN", "program": "dft", "energy_above_hull_meV_per_atom": 25, "magnetic_order": "none"}, "notes_on_the_results": {"notes": ["As cut, the slab has an electric field inside, from a polar cut or from charge that passes between its sides, and it wasn't relaxed. Another termination of this face needn't have one. Such a field tilts a slab's levels, and makes its energy depend on its thickness. So its figures are unreliable, and none is given as a value."], "on_the_method": {"known_error": "None applies, since it gives no value."}}, "run_times": {"this_property": ["The learned potential PET-OMat, first guess at the structure, which DFT may not use (6 atoms): 9 s on 4 vCPUs (Intel Xeon).", "The learned potential PET-OMat, screening and relaxations of candidate slabs, 5 runs (at most 128 atoms): from 43 s (1 face) to 3.1 min (14 faces) on 16 vCPUs, summing to 6.7 min.", "r²SCAN single point, 14 runs: from 32 s (24 atoms, 48 k-points, cell with vacuum) to 6.5 min (72 atoms, 50 k-points, cell with vacuum) on 16 vCPUs, summing to 24 min.", "r²SCAN single point, 8 runs: from 10 s (6 atoms, 275 k-points) to 87 s (18 atoms, 48 k-points, cell with vacuum) on 4 vCPUs, summing to 5.1 min.", "r²SCAN relaxation in a fixed cell, 5 runs (cell with vacuum): from 20 s (18 atoms, 24 k-points, 4 steps) to 5.2 min (72 atoms, 21 k-points, 5 steps) on 16 vCPUs (Intel Xeon), summing to 10 min.", "r²SCAN single point with band energies (24 atoms, 48 k-points, bands at 33 k-points, cell with vacuum): 34 s on 16 vCPUs (Intel Xeon).", "r²SCAN single point with band energies, 2 runs (6 atoms, bands at 1 k-point): 14 s (135 k-points) and 20 s (144 k-points) on 4 vCPUs.", "HSE06 single point with band energies (6 atoms, 135 k-points, bands at 5 k-points): 26 s on 16 vCPUs (Intel Xeon).", "HSE06 single point, 2 runs (cell with vacuum): 41 s (18 atoms, 15 k-points) and 9.1 min (48 atoms, 8 k-points) on 16 vCPUs (Intel Xeon).", "Together these used 14 vCPU-hours.", "These runs were for 6 cuts of its faces together."]}}